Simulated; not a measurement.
{"material": "Pd₂B on InP(001)", "family": "metallic compounds on III–V and II–VI semiconductors", "design": {"semiconductor": "InP", "face": "(001)", "contact": "Pd2B"}, "name": "Pd₂B on InP(001)", "semiconductor": "InP", "semiconductor_face": "(001)", "contact": "Pd2B", "contact_structure": "relaxed from COD 1511294", "contact_space_group": "Pnnm", "spin": "none, so any magnetic order is left out", "terminating_element": null, "segregated_element": null, "method": "Periodic cells of alternating semiconductor and contact, each with two interfaces and its own orientation of the contact, which takes the strain. The learned potential PET-MAD chose each cell's endings and arrangement. Our DFT code then relaxed all but the semiconductor's middle in r²SCAN (PAW, 480 eV). A barrier joins r²SCAN's Fermi level to the bulk's HSE06 band edges through the electrostatic potential in that middle, with spin–orbit coupling in the valence edge. It and the interface energy are means of the cell's two interfaces. The interface energy is against the bulk semiconductor and the strained contact, whose strain energy is the learned potential's, at the chemical potentials given, which are in the middle of any range that is left free, and against the pure element for any added atoms. That with no reservoir has each cell at the potentials that favour it least, of those that the two crystals allow. A relaxation has settled once its forces are under 0.12 eV/Å and the next step promises under 0.03 eV, or once they are under 0.35 eV/Å and two steps have gained under 0.03 eV.", "check_against_measurements": {"summary": "This method failed its comparison with measurements on such contacts. Against 47 published barriers of cleanly laid contacts on III–V crystals, nearly all pure metals and two on an antimony-covered face, it was 0.30 eV off (root mean square), and 0.19 eV too low on average. The difference between two contacts on one crystal was 0.22 eV off, which is worse than the 0.17 eV of predicting none, though the difference between two semiconductors under one metal did beat that. These compounds, the ordered alloys and interface energies are unchecked. So these values are this method's, and aren't known to be a real contact's.", "properties": {}}, "notes": ["every interface is clean and at 0 K; the search lets the outer 3 to 4 Å of each crystal mix, which for a reactive metal can take up most or all of the contact, as that may be only 11 Å thick", "the search is short and can miss the lowest arrangement, and the barriers have no image lowering or band bending", "the k-mesh is shifted to leave out the zone's centre, so states at a band's very edge aren't sampled; a negative barrier means that the Fermi level lies in the band, and its size is rough", "VASP supplied the band edges' small steps from the k-mesh to the true extrema, and the spin–orbit shift"], "caution": "Some of these results are doubtful; see the notes after them.", "electron_barrier_eV": 0.42, "hole_barrier_eV": 0.91, "hse06_band_gap_eV": 1.34, "interface_energy_J_per_m2": 0.46, "interface_energy_with_no_reservoir_J_per_m2": 0.91, "values_are": "means over the cells", "cells_without_a_result": 0, "barrier_standard_error_eV": 0.07, "barrier_standard_error_is": "from the 0.14 eV by which such a contact's cells usually scatter", "chemical_potentials_against_the_elements_eV": {"In": -0.38, "P": -0.38, "Pd": -0.21, "B": -0.43}, "cells": [{"contact_face": "(010)", "contact_strains_percent": [-0.9, -1.1], "area_angstrom2": 87.1, "formula": "B24In40P42Pd63", "electron_barrier_eV": 0.44, "hole_barrier_eV": 0.9, "interface_energy_J_per_m2": 0.48, "k_mesh": [4, 4, 1], "largest_force_eV_per_angstrom": 0.077, "relaxation_settled": true, "thickest_mixed_layer_angstrom": 0.8, "contact_atoms": 87, "contact_atoms_over_3.6_angstrom_from_the_semiconductors": 55, "structure_from_the_learned_potential": {"lattice_angstrom": [[4.174, 8.349, 0.0], [-8.349, 4.174, 0.0], [3.744, -1.169, 36.855]], "species": ["Pd", "Pd", "Pd", "Pd", "Pd", "Pd", "B", "B", "B", "B", "B", "B", "Pd", "Pd", "Pd", "Pd", "Pd", "Pd", "Pd", "Pd", "Pd", "Pd", "Pd", "Pd", "P", "P", "P", "Pd", "Pd", "In", "In", "In", "In", "In", "P", "P", "P", "P", "P", "In", "In", "In", "In", "In", "P", "P", "P", "P", "P", "In", "In", "In", "In", "In", "P", "P", "P", "P", "P", "In", "In", "In", "In", "In", "P", "P", "P", "P", "P", "In", "In", "In", "In", "In", "P", "P", "P", "P", "P", "In", "In", "In", "In", "In", "P", "P", "P", "P", "P", "In", "In", "In", "In", "In", "P", "P", "P", "P", "P", "In", "In", "In", "In", "In", "Pd", "P", "P", "P", "P", "Pd", "Pd", "Pd", "Pd", "Pd", "Pd", "Pd", "Pd", "Pd", "Pd", "Pd", "Pd", "B", "B", "B", "B", "B", "B", "Pd", "Pd", "Pd", "Pd", "Pd", "Pd", "Pd", "Pd", "Pd", "Pd", "Pd", "Pd", "B", "B", "B", "B", "B", "B", "Pd", "Pd", "Pd", "Pd", "Pd", "Pd", "Pd", "Pd", "Pd", "Pd", "Pd", "Pd", "B", "B", "B", "B", "B", "B", "Pd", "Pd", "Pd", "Pd", "Pd", "Pd"], "cartesian_positions_angstrom": [[-4.126, 3.99, -15.344], [-1.993, 8.114, -15.335], [0.774, 6.768, -15.27], [-6.949, 5.376, -15.271], [-4.789, 9.56, -15.27], [-1.293, 2.662, -15.212], [-3.928, 7.786, -14.577], [-3.237, 2.289, -14.51], [-6.002, 3.706, -14.443], [1.59, 4.968, -14.422], [-0.477, 0.881, -14.326], [-1.079, 6.477, -14.331], [-1.054, 10.235, -13.78], [-3.024, 5.987, -13.792], [-5.815, 7.438, -13.76], [1.768, 8.939, -13.644], [-3.684, 11.675, -13.566], [-0.264, 4.759, -13.534], [2.18, 6.243, -12.876], [-3.163, 8.564, -12.782], [-2.976, 3.32, -12.738], [-0.042, 2.079, -12.682], [-5.518, 4.796, -12.67], [-0.446, 7.462, -12.488], [-0.021, 9.746, -11.738], [-4.053, 6.366, -11.704], [-4.191, 10.287, -11.644], [-5.354, 8.249, -11.133], [3.477, 8.212, -11.022], [-6.872, 6.023, -10.481], [-1.867, 2.233, -10.486], [-1.825, 6.352, -10.349], [1.205, 6.38, -10.371], [-1.982, 10.385, -10.182], [1.98, 4.178, -8.975], [2.114, 8.391, -8.932], [-2.074, 4.217, -8.915], [-6.259, 4.184, -8.826], [-2.131, 8.313, -8.722], [0.004, 8.38, -7.362], [-4.146, 4.219, -7.404], [-4.302, 8.351, -7.408], [-0.026, -0.06, -7.373], [-0.048, 4.141, -7.376], [-4.159, 2.126, -5.909], [-4.185, 6.277, -5.905], [-4.188, 10.406, -5.889], [-0.0, 2.056, -5.908], [0.016, 6.253, -5.918], [2.087, 6.262, -4.428], [-2.087, 2.087, -4.428], [-2.087, 6.262, -4.428], [-2.087, 10.436, -4.428], [-6.262, 6.262, -4.428], [2.087, 8.349, -2.952], [-2.087, 4.174, -2.952], [-2.087, 8.349, -2.952], [-6.262, 4.174, -2.952], [2.087, 4.174, -2.952], [-4.174, 8.349, -1.476], [0.0, 0.0, -1.476], [0.0, 4.174, -1.476], [0.0, 8.349, -1.476], [-4.174, 4.174, -1.476], [-4.174, 10.436, 0.0], [0.0, 2.087, 0.0], [0.0, 6.262, 0.0], [-4.174, 2.087, 0.0], [-4.174, 6.262, 0.0], [-2.087, 6.262, 1.476], [-2.087, 10.436, 1.476], [-6.262, 6.262, 1.476], [2.087, 6.262, 1.476], [-2.087, 2.087, 1.476], [-2.087, 8.349, 2.952], [-6.262, 4.174, 2.952], [2.087, 4.174, 2.952], [2.087, 8.349, 2.952], [-2.087, 4.174, 2.952], [0.0, 4.174, 4.428], [0.0, 8.349, 4.428], [-4.174, 4.174, 4.428], [-4.174, 8.349, 4.428], [0.0, 0.0, 4.428], [-0.011, 6.266, 5.905], [-4.166, 2.086, 5.929], [-4.155, 6.261, 5.91], [-4.184, 10.447, 5.898], [-0.004, 2.07, 5.903], [-6.256, 6.189, 7.352], [2.077, 6.344, 7.365], [-2.064, 2.083, 7.418], [-2.078, 6.266, 7.411], [-2.112, 10.45, 7.376], [2.063, 4.168, 8.705], [-1.978, 8.388, 8.86], [-2.172, 4.171, 8.881], [-6.237, 4.151, 8.918], [2.076, 8.338, 8.999], [-4.182, 8.241, 10.084], [0.003, 4.335, 10.179], [0.077, 0.206, 10.441], [-0.005, 8.977, 10.517], [-4.217, 3.753, 10.516], [2.196, 6.792, 11.195], [-3.892, 6.104, 11.587], [-0.156, 6.581, 11.676], [-0.22, 2.457, 11.935], [-4.056, 10.066, 11.934], [-4.172, 2.148, 12.737], [2.701, 9.058, 12.811], [-6.949, 3.489, 12.83], [0.809, 4.796, 12.872], [-4.904, 7.798, 12.871], [-2.066, 6.35, 12.921], [-4.512, 4.988, 13.623], [-1.671, 3.473, 13.731], [0.35, 7.712, 13.748], [-2.507, 9.128, 13.758], [-7.257, 6.259, 13.83], [3.067, 6.31, 13.907], [-0.569, 9.459, 14.456], [-2.606, 5.159, 14.577], [-5.346, 6.667, 14.601], [-3.297, 10.868, 14.62], [2.243, 8.104, 14.623], [0.183, 3.835, 14.652], [-5.534, 2.885, 15.323], [-2.843, 1.465, 15.367], [-0.686, 5.594, 15.381], [-0.008, 0.054, 15.432], [-3.449, 6.951, 15.416], [-6.259, 8.357, 15.472], [-3.13, 4.202, 16.369], [-1.066, 8.41, 16.317], [-5.907, 5.598, 16.369], [-3.815, 9.798, 16.411], [-0.358, 2.831, 16.437], [1.738, 7.021, 16.403], [-5.05, 3.857, 17.167], [-2.95, 8.053, 17.18], [0.537, 1.096, 17.208], [2.622, 5.288, 17.211], [-2.287, 2.457, 17.181], [-0.189, 6.688, 17.16], [-2.089, 6.315, 17.976], [-4.189, 2.138, 18.0], [-4.858, 7.712, 18.008], [-6.942, 3.53, 18.001], [0.695, 4.948, 17.976], [-1.388, 0.75, 17.988], [-4.546, 4.912, 18.978], [-2.424, 9.102, 18.986], [1.068, 2.145, 18.99], [3.137, 6.308, 19.007], [-1.749, 3.512, 18.983], [0.345, 7.742, 18.955], [-2.644, 5.235, 19.774], [-0.531, 9.463, 19.816], [-5.387, 6.659, 19.816], [-3.295, 10.826, 19.804], [0.195, 3.891, 19.757], [2.261, 8.065, 19.781], [-3.473, 6.994, 20.58], [-5.587, 2.824, 20.668], [2.096, 4.213, 20.614], [0.016, 0.056, 20.55], [-0.716, 5.621, 20.496], [-2.797, 1.427, 20.612]]}, "structure_relaxed_in_r2scan": {"lattice_angstrom": [[4.174, 8.349, 0.0], [-8.349, 4.174, 0.0], [3.733, -1.154, 36.86]], "species": ["Pd", "Pd", "Pd", "Pd", "Pd", "Pd", "B", "B", "B", "B", "B", "B", "Pd", "Pd", "Pd", "Pd", "Pd", "Pd", "Pd", "Pd", "Pd", "Pd", "Pd", "Pd", "P", "P", "P", "Pd", "Pd", "In", "In", "In", "In", "In", "P", "P", "P", "P", "P", "In", "In", "In", "In", "In", "P", "P", "P", "P", "P", "In", "In", "In", "In", "In", "P", "P", "P", "P", "P", "In", "In", "In", "In", "In", "P", "P", "P", "P", "P", "In", "In", "In", "In", "In", "P", "P", "P", "P", "P", "In", "In", "In", "In", "In", "P", "P", "P", "P", "P", "In", "In", "In", "In", "In", "P", "P", "P", "P", "P", "In", "In", "In", "In", "In", "Pd", "P", "P", "P", "P", "Pd", "Pd", "Pd", "Pd", "Pd", "Pd", "Pd", "Pd", "Pd", "Pd", "Pd", "Pd", "B", "B", "B", "B", "B", "B", "Pd", "Pd", "Pd", "Pd", "Pd", "Pd", "Pd", "Pd", "Pd", "Pd", "Pd", "Pd", "B", "B", "B", "B", "B", "B", "Pd", "Pd", "Pd", "Pd", "Pd", "Pd", "Pd", "Pd", "Pd", "Pd", "Pd", "Pd", "B", "B", "B", "B", "B", "B", "Pd", "Pd", "Pd", "Pd", "Pd", "Pd"], "cartesian_positions_angstrom": [[-4.122, 3.962, -15.359], [-2.005, 8.099, -15.353], [0.77, 6.75, -15.297], [-6.926, 5.368, -15.285], [-4.786, 9.54, -15.277], [-1.302, 2.638, -15.224], [-3.933, 7.763, -14.566], [-3.233, 2.251, -14.502], [-6.0, 3.678, -14.457], [1.572, 4.966, -14.436], [-0.455, 0.892, -14.342], [-1.059, 6.483, -14.328], [-1.063, 10.205, -13.788], [-2.988, 5.964, -13.786], [-5.842, 7.447, -13.728], [1.803, 8.926, -13.6], [-3.68, 11.686, -13.583], [-0.273, 4.749, -13.522], [2.182, 6.213, -12.902], [-3.169, 8.558, -12.799], [-2.995, 3.319, -12.757], [-0.042, 2.056, -12.668], [-5.467, 4.804, -12.727], [-0.474, 7.467, -12.494], [-0.04, 9.766, -11.717], [-4.026, 6.382, -11.712], [-4.129, 10.331, -11.704], [-5.254, 8.292, -11.048], [3.316, 8.156, -11.045], [-6.816, 6.046, -10.54], [-1.835, 2.277, -10.527], [-1.837, 6.355, -10.331], [1.178, 6.358, -10.397], [-1.987, 10.386, -10.151], [1.981, 4.177, -8.965], [2.102, 8.414, -8.937], [-2.089, 4.219, -8.902], [-6.27, 4.206, -8.834], [-2.137, 8.317, -8.699], [0.01, 8.386, -7.364], [-4.164, 4.22, -7.399], [-4.306, 8.355, -7.394], [-0.04, -0.049, -7.384], [-0.052, 4.145, -7.378], [-4.164, 2.129, -5.905], [-4.186, 6.278, -5.898], [-4.188, 10.42, -5.888], [-0.001, 2.06, -5.908], [0.018, 6.259, -5.918], [2.087, 6.262, -4.428], [-2.087, 2.087, -4.428], [-2.087, 6.262, -4.428], [-2.087, 10.436, -4.428], [-6.262, 6.262, -4.428], [2.087, 8.349, -2.952], [-2.087, 4.174, -2.952], [-2.087, 8.349, -2.952], [-6.262, 4.174, -2.952], [2.087, 4.174, -2.952], [-4.174, 8.349, -1.476], [0.0, 0.0, -1.476], [0.0, 4.174, -1.476], [0.0, 8.349, -1.476], [-4.174, 4.174, -1.476], [-4.174, 10.436, 0.0], [0.0, 2.087, 0.0], [0.0, 6.262, 0.0], [-4.174, 2.087, 0.0], [-4.174, 6.262, 0.0], [-2.087, 6.262, 1.476], [-2.087, 10.436, 1.476], [-6.262, 6.262, 1.476], [2.087, 6.262, 1.476], [-2.087, 2.087, 1.476], [-2.087, 8.349, 2.952], [-6.262, 4.174, 2.952], [2.087, 4.174, 2.952], [2.087, 8.349, 2.952], [-2.087, 4.174, 2.952], [0.0, 4.174, 4.428], [0.0, 8.349, 4.428], [-4.174, 4.174, 4.428], [-4.174, 8.349, 4.428], [0.0, 0.0, 4.428], [-0.014, 6.264, 5.903], [-4.172, 2.088, 5.929], [-4.154, 6.263, 5.904], [-4.179, 10.447, 5.891], [0.002, 2.074, 5.897], [-6.251, 6.196, 7.352], [2.082, 6.336, 7.353], [-2.059, 2.086, 7.407], [-2.081, 6.266, 7.415], [-2.12, 10.46, 7.391], [2.081, 4.174, 8.718], [-1.966, 8.386, 8.868], [-2.184, 4.168, 8.881], [-6.242, 4.173, 8.931], [2.104, 8.339, 8.972], [-4.16, 8.262, 10.11], [-0.003, 4.336, 10.152], [0.07, 0.22, 10.462], [0.042, 8.977, 10.498], [-4.224, 3.715, 10.537], [2.192, 6.787, 11.21], [-3.921, 6.08, 11.571], [-0.151, 6.585, 11.674], [-0.252, 2.532, 11.958], [-4.044, 10.061, 11.966], [-4.184, 2.11, 12.727], [2.846, 9.015, 12.852], [-6.875, 3.506, 12.804], [0.784, 4.789, 12.868], [-4.885, 7.786, 12.888], [-2.074, 6.315, 12.899], [-4.483, 4.991, 13.607], [-1.709, 3.456, 13.755], [0.341, 7.729, 13.725], [-2.488, 9.142, 13.758], [-7.245, 6.24, 13.824], [3.03, 6.301, 13.905], [-0.556, 9.48, 14.492], [-2.602, 5.178, 14.593], [-5.361, 6.65, 14.6], [-3.313, 10.881, 14.575], [2.224, 8.099, 14.626], [0.178, 3.823, 14.645], [-5.553, 2.892, 15.323], [-2.844, 1.446, 15.396], [-0.684, 5.591, 15.372], [-0.023, 0.04, 15.454], [-3.455, 6.975, 15.4], [-6.275, 8.339, 15.494], [-3.134, 4.184, 16.356], [-1.07, 8.393, 16.298], [-5.913, 5.588, 16.362], [-3.826, 9.769, 16.36], [-0.369, 2.822, 16.42], [1.72, 7.0, 16.386], [-5.057, 3.846, 17.158], [-2.948, 8.053, 17.175], [0.53, 1.093, 17.207], [2.62, 5.282, 17.205], [-2.288, 2.453, 17.204], [-0.199, 6.666, 17.16], [-2.098, 6.314, 17.974], [-4.185, 2.161, 18.037], [-4.844, 7.733, 18.039], [-6.944, 3.534, 18.017], [0.696, 4.954, 18.005], [-1.388, 0.757, 18.009], [-4.546, 4.929, 18.955], [-2.422, 9.104, 18.979], [1.069, 2.164, 18.969], [3.143, 6.327, 18.982], [-1.746, 3.526, 18.977], [0.343, 7.752, 18.922], [-2.65, 5.236, 19.764], [-0.542, 9.455, 19.826], [-5.396, 6.658, 19.823], [-3.294, 10.821, 19.799], [0.189, 3.889, 19.775], [2.256, 8.057, 19.785], [-3.487, 6.978, 20.604], [-5.604, 2.806, 20.708], [2.089, 4.218, 20.63], [0.014, 0.043, 20.569], [-0.734, 5.621, 20.527], [-2.81, 1.418, 20.621]]}}, {"contact_face": "(110)", "contact_strains_percent": [4.9, -5.3], "area_angstrom2": 87.1, "formula": "B24In40P42Pd67", "electron_barrier_eV": 0.51, "hole_barrier_eV": 0.83, "interface_energy_J_per_m2": 0.35, "k_mesh": [4, 4, 1], "largest_force_eV_per_angstrom": 0.092, "relaxation_settled": true, "thickest_mixed_layer_angstrom": 2.9, "contact_atoms": 91, "contact_atoms_over_3.6_angstrom_from_the_semiconductors": 49, "structure_from_the_learned_potential": {"lattice_angstrom": [[4.174, 8.349, 0.0], [-8.349, 4.174, 0.0], [2.235, -3.443, 37.075]], "species": ["B", "B", "B", "B", "B", "B", "B", "B", "Pd", "Pd", "Pd", "Pd", "Pd", "Pd", "Pd", "Pd", "Pd", "Pd", "Pd", "Pd", "P", "P", "In", "In", "Pd", "In", "Pd", "Pd", "In", "In", "Pd", "Pd", "P", "P", "P", "P", "P", "In", "In", "In", "In", "In", "P", "P", "P", "P", "P", "In", "In", "In", "In", "In", "P", "P", "P", "P", "P", "In", "In", "In", "In", "In", "P", "P", "P", "P", "P", "In", "In", "In", "In", "In", "P", "P", "P", "P", "P", "In", "In", "In", "In", "In", "P", "P", "P", "P", "P", "In", "In", "In", "In", "In", "P", "P", "P", "P", "P", "Pd", "In", "In", "In", "In", "Pd", "Pd", "P", "P", "Pd", "P", "Pd", "In", "Pd", "P", "P", "Pd", "Pd", "Pd", "Pd", "Pd", "Pd", "Pd", "Pd", "Pd", "Pd", "Pd", "Pd", "B", "B", "B", "B", "B", "B", "B", "B", "Pd", "Pd", "Pd", "Pd", "Pd", "Pd", "Pd", "Pd", "Pd", "Pd", "Pd", "Pd", "Pd", "Pd", "Pd", "Pd", "B", "B", "B", "B", "B", "B", "B", "B", "Pd", "Pd", "Pd", "Pd", "Pd", "Pd", "Pd", "Pd", "Pd", "Pd", "Pd", "Pd", "Pd", "Pd", "Pd", "Pd"], "cartesian_positions_angstrom": [[-3.214, 8.485, -14.72], [-3.675, 4.737, -14.637], [2.475, 7.059, -14.731], [-0.631, 5.89, -14.646], [-6.79, 3.824, -14.564], [-6.348, 7.474, -14.495], [-1.049, 2.253, -14.489], [-0.075, 9.522, -14.426], [-0.377, 0.346, -14.289], [-2.626, 6.568, -14.323], [-5.58, 5.572, -14.145], [0.465, 7.587, -14.106], [-2.569, 1.656, -13.141], [-1.826, 9.114, -13.182], [-4.81, 8.14, -13.166], [0.524, 2.74, -13.003], [2.708, 6.73, -12.71], [-3.489, 4.326, -12.578], [-0.812, 5.369, -12.595], [-6.583, 3.592, -12.456], [-3.709, 10.179, -11.828], [-4.382, 6.262, -11.735], [1.365, 4.865, -11.354], [-0.228, 10.438, -11.229], [0.702, 7.834, -11.167], [-1.456, 3.082, -11.015], [-0.694, 0.527, -11.042], [-3.382, 8.16, -10.787], [-6.632, 5.975, -10.45], [-1.449, 6.418, -10.213], [-2.422, 10.545, -9.882], [3.107, 6.155, -9.823], [2.088, 8.169, -9.263], [2.06, 4.106, -8.891], [-1.99, 4.314, -8.832], [-2.134, 8.542, -8.741], [-6.205, 4.147, -8.754], [0.149, 8.356, -7.478], [-4.095, 4.191, -7.365], [-4.226, 8.34, -7.332], [-0.057, -0.054, -7.463], [0.048, 4.171, -7.339], [-4.147, 2.074, -5.931], [-4.17, 6.253, -5.874], [-4.201, 10.443, -5.883], [-0.018, 2.042, -5.924], [0.018, 6.292, -5.916], [2.087, 6.262, -4.428], [-2.087, 2.087, -4.428], [-2.087, 6.262, -4.428], [-2.087, 10.436, -4.428], [-6.262, 6.262, -4.428], [2.087, 8.349, -2.952], [-2.087, 4.174, -2.952], [-2.087, 8.349, -2.952], [-6.262, 4.174, -2.952], [2.087, 4.174, -2.952], [-4.174, 8.349, -1.476], [0.0, 0.0, -1.476], [0.0, 4.174, -1.476], [0.0, 8.349, -1.476], [-4.174, 4.174, -1.476], [-4.174, 10.436, 0.0], [0.0, 2.087, 0.0], [0.0, 6.262, 0.0], [-4.174, 2.087, 0.0], [-4.174, 6.262, 0.0], [-2.087, 6.262, 1.476], [-2.087, 10.436, 1.476], [-6.262, 6.262, 1.476], [2.087, 6.262, 1.476], [-2.087, 2.087, 1.476], [-2.087, 8.349, 2.952], [-6.262, 4.174, 2.952], [2.087, 4.174, 2.952], [2.087, 8.349, 2.952], [-2.087, 4.174, 2.952], [0.0, 4.174, 4.428], [0.0, 8.349, 4.428], [-4.174, 4.174, 4.428], [-4.174, 8.349, 4.428], [0.0, 0.0, 4.428], [0.006, 6.255, 5.903], [-4.221, 2.087, 5.913], [-4.139, 6.26, 5.904], [-4.15, 10.442, 5.911], [-0.006, 2.087, 5.9], [-6.245, 6.205, 7.355], [2.102, 6.283, 7.349], [-2.118, 2.17, 7.351], [-2.055, 6.295, 7.416], [-2.101, 10.435, 7.462], [1.925, 8.406, 8.798], [-6.109, 8.337, 8.792], [-2.212, 4.2, 8.92], [-6.206, 4.168, 8.949], [-2.094, 8.322, 8.962], [-4.239, 4.708, 10.019], [-0.102, 0.162, 10.065], [0.122, 4.328, 10.097], [-4.142, 7.558, 10.346], [-0.052, 8.692, 10.491], [-2.206, 3.313, 11.226], [-1.463, 10.987, 11.401], [0.386, 6.208, 11.885], [-0.105, 2.225, 11.816], [-5.761, 9.237, 12.048], [-3.619, 10.214, 12.078], [1.895, 7.821, 12.284], [-5.183, 5.549, 12.327], [-7.843, 4.205, 12.634], [-1.627, 6.432, 12.814], [-3.758, 2.712, 12.793], [-3.441, 8.08, 13.194], [-0.591, 9.034, 13.344], [1.357, 2.97, 13.469], [-1.685, 1.909, 13.523], [-2.59, 4.567, 14.106], [0.595, 5.574, 14.209], [-5.508, 3.521, 14.215], [-4.526, 10.507, 14.307], [-4.742, 6.142, 15.073], [1.538, 8.132, 15.152], [-1.667, 7.088, 15.134], [-7.894, 5.005, 15.25], [-3.089, 11.433, 15.535], [2.096, 6.242, 15.659], [-3.667, 7.989, 15.358], [-1.013, 5.163, 15.555], [-0.428, 8.799, 15.481], [-6.755, 6.744, 15.514], [-1.505, 1.524, 15.592], [-4.154, 4.243, 15.696], [-5.656, 8.49, 15.9], [-0.379, 3.289, 15.944], [-2.355, 9.567, 15.895], [-3.485, 2.266, 15.811], [0.435, 5.965, 16.934], [-2.628, 4.932, 16.927], [-4.727, 11.19, 16.955], [-5.802, 3.87, 16.939], [-0.338, 8.534, 17.621], [-3.497, 7.513, 17.534], [-1.426, 1.209, 17.675], [-6.642, 6.407, 17.627], [-3.715, 2.853, 18.609], [-2.647, 10.161, 18.669], [-0.565, 3.899, 18.688], [-5.797, 9.126, 18.626], [1.097, 9.3, 19.03], [-2.003, 8.238, 18.916], [0.066, 1.98, 19.01], [-5.137, 7.204, 18.898], [-5.672, 3.552, 19.071], [-4.622, 10.832, 19.092], [-2.545, 4.585, 19.031], [0.591, 5.65, 19.051], [1.753, 7.394, 19.413], [-1.388, 6.35, 19.383], [-7.65, 4.249, 19.401], [-4.518, 5.308, 19.364], [-0.546, 9.044, 20.373], [-3.678, 7.992, 20.269], [-1.605, 1.749, 20.37], [-6.782, 6.958, 20.333], [-5.535, 3.28, 21.211], [-4.537, 10.511, 21.201], [-2.509, 4.293, 21.128], [0.73, 5.327, 21.152], [-4.74, 5.938, 22.122], [-7.826, 4.825, 22.088], [-1.612, 6.958, 22.093], [1.535, 7.956, 22.143]]}, "structure_relaxed_in_r2scan": {"lattice_angstrom": [[4.174, 8.349, 0.0], [-8.349, 4.174, 0.0], [2.25, -3.487, 37.092]], "species": ["B", "B", "B", "B", "B", "B", "B", "B", "Pd", "Pd", "Pd", "Pd", "Pd", "Pd", "Pd", "Pd", "Pd", "Pd", "Pd", "Pd", "P", "P", "In", "In", "Pd", "In", "Pd", "Pd", "In", "In", "Pd", "Pd", "P", "P", "P", "P", "P", "In", "In", "In", "In", "In", "P", "P", "P", "P", "P", "In", "In", "In", "In", "In", "P", "P", "P", "P", "P", "In", "In", "In", "In", "In", "P", "P", "P", "P", "P", "In", "In", "In", "In", "In", "P", "P", "P", "P", "P", "In", "In", "In", "In", "In", "P", "P", "P", "P", "P", "In", "In", "In", "In", "In", "P", "P", "P", "P", "P", "Pd", "In", "In", "In", "In", "Pd", "Pd", "P", "P", "Pd", "P", "Pd", "In", "Pd", "P", "P", "Pd", "Pd", "Pd", "Pd", "Pd", "Pd", "Pd", "Pd", "Pd", "Pd", "Pd", "Pd", "B", "B", "B", "B", "B", "B", "B", "B", "Pd", "Pd", "Pd", "Pd", "Pd", "Pd", "Pd", "Pd", "Pd", "Pd", "Pd", "Pd", "Pd", "Pd", "Pd", "Pd", "B", "B", "B", "B", "B", "B", "B", "B", "Pd", "Pd", "Pd", "Pd", "Pd", "Pd", "Pd", "Pd", "Pd", "Pd", "Pd", "Pd", "Pd", "Pd", "Pd", "Pd"], "cartesian_positions_angstrom": [[-3.196, 8.49, -14.727], [-3.683, 4.767, -14.659], [2.494, 6.998, -14.725], [-0.623, 5.9, -14.651], [-6.803, 3.835, -14.587], [-6.339, 7.436, -14.514], [-1.068, 2.272, -14.486], [-0.069, 9.548, -14.461], [-0.418, 0.358, -14.413], [-2.609, 6.591, -14.373], [-5.594, 5.563, -14.143], [0.502, 7.613, -14.196], [-2.581, 1.642, -13.128], [-1.763, 9.115, -13.198], [-4.791, 8.138, -13.146], [0.493, 2.702, -13.014], [2.732, 6.785, -12.688], [-3.45, 4.351, -12.604], [-0.808, 5.411, -12.607], [-6.666, 3.603, -12.488], [-3.702, 10.111, -11.868], [-4.401, 6.249, -11.724], [1.379, 4.848, -11.416], [-0.274, 10.542, -11.274], [0.675, 7.91, -11.188], [-1.451, 3.1, -11.019], [-0.678, 0.549, -11.011], [-3.345, 8.124, -10.784], [-6.63, 5.986, -10.398], [-1.398, 6.407, -10.201], [-2.469, 10.561, -9.9], [3.043, 6.139, -9.828], [2.082, 8.195, -9.27], [2.076, 4.08, -8.889], [-1.969, 4.308, -8.817], [-2.173, 8.542, -8.741], [-6.2, 4.141, -8.728], [0.13, 8.36, -7.494], [-4.08, 4.181, -7.366], [-4.244, 8.318, -7.304], [-0.073, -0.076, -7.471], [0.07, 4.161, -7.327], [-4.151, 2.066, -5.936], [-4.17, 6.233, -5.865], [-4.201, 10.434, -5.879], [-0.013, 2.027, -5.925], [0.02, 6.296, -5.922], [2.087, 6.262, -4.428], [-2.087, 2.087, -4.428], [-2.087, 6.262, -4.428], [-2.087, 10.436, -4.428], [-6.262, 6.262, -4.428], [2.087, 8.349, -2.952], [-2.087, 4.174, -2.952], [-2.087, 8.349, -2.952], [-6.262, 4.174, -2.952], [2.087, 4.174, -2.952], [-4.174, 8.349, -1.476], [0.0, 0.0, -1.476], [0.0, 4.174, -1.476], [0.0, 8.349, -1.476], [-4.174, 4.174, -1.476], [-4.174, 10.436, 0.0], [0.0, 2.087, 0.0], [0.0, 6.262, 0.0], [-4.174, 2.087, 0.0], [-4.174, 6.262, 0.0], [-2.087, 6.262, 1.476], [-2.087, 10.436, 1.476], [-6.262, 6.262, 1.476], [2.087, 6.262, 1.476], [-2.087, 2.087, 1.476], [-2.087, 8.349, 2.952], [-6.262, 4.174, 2.952], [2.087, 4.174, 2.952], [2.087, 8.349, 2.952], [-2.087, 4.174, 2.952], [0.0, 4.174, 4.428], [0.0, 8.349, 4.428], [-4.174, 4.174, 4.428], [-4.174, 8.349, 4.428], [0.0, 0.0, 4.428], [0.009, 6.249, 5.898], [-4.213, 2.092, 5.907], [-4.129, 6.256, 5.906], [-4.152, 10.441, 5.906], [0.032, 2.083, 5.917], [-6.203, 6.171, 7.403], [2.103, 6.26, 7.352], [-2.098, 2.164, 7.334], [-2.045, 6.291, 7.417], [-2.104, 10.409, 7.448], [1.894, 8.403, 8.765], [-6.076, 8.324, 8.817], [-2.177, 4.192, 8.913], [-6.236, 4.09, 8.99], [-2.07, 8.314, 8.957], [-4.228, 4.795, 9.922], [-0.157, 0.153, 10.054], [0.145, 4.335, 10.101], [-4.083, 7.629, 10.419], [-0.033, 8.708, 10.505], [-2.212, 3.345, 11.201], [-1.476, 11.037, 11.34], [0.368, 6.232, 11.858], [-0.148, 2.228, 11.782], [-5.749, 9.305, 12.059], [-3.598, 10.276, 12.081], [1.866, 7.828, 12.355], [-5.149, 5.552, 12.299], [-7.825, 4.27, 12.605], [-1.648, 6.421, 12.781], [-3.788, 2.753, 12.761], [-3.408, 8.14, 13.19], [-0.57, 9.086, 13.352], [1.336, 2.941, 13.437], [-1.706, 1.94, 13.509], [-2.606, 4.595, 14.099], [0.595, 5.567, 14.217], [-5.566, 3.517, 14.211], [-4.55, 10.577, 14.304], [-4.772, 6.137, 15.067], [1.519, 8.135, 15.222], [-1.676, 7.094, 15.104], [-7.929, 5.007, 15.259], [-3.107, 11.447, 15.575], [2.101, 6.235, 15.625], [-3.68, 7.969, 15.357], [-1.023, 5.188, 15.577], [-0.456, 8.817, 15.484], [-6.782, 6.764, 15.491], [-1.525, 1.544, 15.583], [-4.174, 4.253, 15.667], [-5.65, 8.493, 15.886], [-0.392, 3.304, 15.95], [-2.389, 9.569, 15.909], [-3.516, 2.28, 15.767], [0.444, 5.948, 16.944], [-2.646, 4.919, 16.93], [-4.73, 11.151, 16.978], [-5.794, 3.866, 16.945], [-0.359, 8.549, 17.617], [-3.513, 7.536, 17.541], [-1.441, 1.244, 17.658], [-6.653, 6.428, 17.616], [-3.719, 2.85, 18.625], [-2.643, 10.152, 18.74], [-0.567, 3.897, 18.73], [-5.8, 9.106, 18.694], [1.095, 9.309, 19.031], [-2.01, 8.23, 18.93], [0.068, 1.984, 19.016], [-5.14, 7.189, 18.904], [-5.672, 3.558, 19.078], [-4.628, 10.83, 19.096], [-2.55, 4.584, 19.04], [0.583, 5.658, 19.044], [1.75, 7.4, 19.342], [-1.401, 6.35, 19.371], [-7.657, 4.251, 19.361], [-4.518, 5.306, 19.377], [-0.533, 8.987, 20.372], [-3.677, 7.955, 20.3], [-1.591, 1.724, 20.369], [-6.762, 6.898, 20.348], [-5.54, 3.275, 21.203], [-4.547, 10.544, 21.199], [-2.5, 4.275, 21.139], [0.73, 5.331, 21.133], [-4.727, 5.866, 22.225], [-7.814, 4.794, 22.1], [-1.582, 6.914, 22.138], [1.545, 7.935, 22.11]]}}, {"contact_face": "(010)", "contact_strains_percent": [4.4, -6.2], "area_angstrom2": 87.1, "formula": "B30In45P40Pd75", "electron_barrier_eV": 0.32, "hole_barrier_eV": 1.02, "interface_energy_J_per_m2": 0.52, "rough_electron_barriers_at_the_semiconductors_upper_and_lower_faces_from_the_field_in_its_middle_eV": [0.39, 0.25], "depth_of_the_deepest_atom_whose_bonding_differs_from_the_bulks_angstrom": 4.4, "k_mesh": [6, 2, 1], "largest_force_eV_per_angstrom": 0.085, "relaxation_settled": true, "thickest_mixed_layer_angstrom": 0.6, "contact_atoms": 105, "contact_atoms_over_3.6_angstrom_from_the_semiconductors": 81, "structure_from_the_learned_potential": {"lattice_angstrom": [[4.174, 4.174, 0.0], [-12.523, 8.349, 0.0], [-3.77, 3.732, 40.986]], "species": ["Pd", "Pd", "Pd", "Pd", "Pd", "Pd", "B", "B", "B", "B", "B", "B", "Pd", "Pd", "Pd", "Pd", "Pd", "Pd", "Pd", "Pd", "Pd", "Pd", "Pd", "Pd", "In", "In", "In", "In", "Pd", "In", "Pd", "P", "P", "P", "P", "P", "In", "In", "In", "In", "In", "P", "P", "P", "P", "P", "In", "In", "In", "In", "In", "P", "P", "P", "P", "P", "In", "In", "In", "In", "In", "P", "P", "P", "P", "P", "In", "In", "In", "In", "In", "P", "P", "P", "P", "P", "In", "In", "In", "In", "In", "P", "P", "P", "P", "P", "In", "In", "In", "In", "In", "P", "P", "P", "P", "P", "In", "In", "In", "In", "In", "P", "P", "P", "P", "P", "In", "Pd", "In", "In", "In", "In", "Pd", "Pd", "Pd", "Pd", "Pd", "Pd", "Pd", "Pd", "Pd", "Pd", "Pd", "Pd", "B", "B", "B", "B", "B", "B", "Pd", "Pd", "Pd", "Pd", "Pd", "Pd", "Pd", "Pd", "Pd", "Pd", "Pd", "Pd", "B", "B", "B", "B", "B", "B", "Pd", "Pd", "Pd", "Pd", "Pd", "Pd", "Pd", "Pd", "Pd", "Pd", "Pd", "Pd", "B", "B", "B", "B", "B", "B", "Pd", "Pd", "Pd", "Pd", "Pd", "Pd", "Pd", "Pd", "Pd", "Pd", "Pd", "Pd", "B", "B", "B", "B", "B", "B", "Pd", "Pd", "Pd", "Pd", "Pd", "Pd"], "cartesian_positions_angstrom": [[-4.248, 8.434, -14.712], [-0.779, 4.992, -14.64], [-6.372, 6.38, -14.684], [-2.894, 2.939, -14.616], [-9.918, 9.935, -14.621], [-7.851, 12.049, -14.56], [-10.013, 7.974, -13.904], [-7.984, 10.052, -13.86], [1.187, 5.157, -13.754], [-6.539, 4.492, -13.707], [-4.491, 6.54, -13.727], [-0.972, 3.056, -13.719], [-5.987, 10.157, -13.34], [-2.556, 6.726, -13.019], [0.978, 3.228, -13.047], [-8.077, 8.107, -13.191], [-4.748, 4.76, -12.694], [-1.145, 1.178, -12.779], [-7.634, 5.495, -12.259], [0.154, 6.16, -12.249], [-5.388, 7.594, -12.22], [-1.861, 4.022, -12.152], [-10.658, 8.572, -12.032], [-8.527, 10.72, -11.989], [-5.956, 10.203, -10.677], [-1.835, 6.284, -10.445], [1.644, 2.424, -10.549], [-2.273, 2.128, -10.291], [-8.239, 8.077, -10.344], [-6.092, 6.057, -10.22], [-0.136, 0.328, -10.107], [-10.424, 8.309, -9.218], [-6.173, 8.303, -8.923], [-2.125, 4.25, -8.858], [-2.054, 8.21, -8.766], [1.995, 4.205, -8.794], [0.066, -0.028, -7.394], [-4.156, 8.357, -7.333], [-8.365, 8.363, -7.496], [-0.101, 4.18, -7.317], [-4.15, 4.178, -7.322], [0.011, 2.057, -5.915], [-8.361, 6.31, -5.939], [-8.348, 10.407, -5.955], [0.007, 6.264, -5.87], [-4.18, 6.266, -5.878], [-6.262, 10.436, -4.428], [-2.087, 6.262, -4.428], [-6.262, 6.262, -4.428], [2.087, 2.087, -4.428], [-2.087, 2.087, -4.428], [-10.436, 8.349, -2.952], [-6.262, 4.174, -2.952], [-6.262, 8.349, -2.952], [2.087, 4.174, -2.952], [-2.087, 4.174, -2.952], [-4.174, 8.349, -1.476], [0.0, 4.174, -1.476], [-4.174, 4.174, -1.476], [-8.349, 8.349, -1.476], [0.0, 0.0, -1.476], [-8.349, 6.262, 0.0], [0.0, 6.262, 0.0], [-4.174, 6.262, 0.0], [-8.349, 10.436, 0.0], [0.0, 2.087, 0.0], [-2.087, 6.262, 1.476], [2.087, 2.087, 1.476], [-2.087, 2.087, 1.476], [-6.262, 6.262, 1.476], [-6.262, 10.436, 1.476], [-6.262, 4.174, 2.952], [2.087, 4.174, 2.952], [-2.087, 4.174, 2.952], [-6.262, 8.349, 2.952], [-10.436, 8.349, 2.952], [0.0, 4.174, 4.428], [-8.349, 8.349, 4.428], [0.0, 0.0, 4.428], [-4.174, 4.174, 4.428], [-4.174, 8.349, 4.428], [-0.008, 6.262, 5.903], [-8.338, 10.433, 5.904], [0.008, 2.087, 5.911], [-4.178, 6.261, 5.912], [-8.348, 6.262, 5.908], [2.103, 2.084, 7.376], [-6.268, 6.277, 7.388], [-6.258, 10.428, 7.382], [-2.096, 2.093, 7.366], [-2.088, 6.265, 7.38], [-2.109, 8.354, 8.855], [-2.089, 4.172, 8.857], [-6.253, 8.355, 8.892], [-10.422, 8.339, 8.861], [2.104, 4.183, 8.847], [-4.16, 8.368, 10.374], [-4.193, 4.236, 10.293], [0.012, 4.078, 10.302], [-8.35, 8.332, 10.353], [-12.51, 8.366, 10.33], [-0.033, 6.224, 11.721], [-8.301, 6.272, 11.893], [-4.228, 6.286, 11.895], [0.062, 2.064, 11.879], [-8.444, 10.447, 11.801], [-2.141, 1.992, 13.242], [-3.992, 4.096, 13.141], [-6.331, 10.4, 13.177], [-6.272, 6.166, 13.556], [-1.994, 6.119, 13.363], [2.113, 2.446, 13.472], [-7.306, 9.252, 15.296], [-3.927, 5.951, 15.223], [-0.306, 2.478, 15.138], [-1.78, 8.115, 15.192], [-9.324, 7.341, 15.244], [1.801, 4.474, 15.242], [-3.149, 3.15, 15.754], [-4.609, 8.76, 16.026], [-6.709, 6.681, 16.151], [4.512, 3.831, 15.886], [-1.143, 5.311, 15.961], [2.359, 1.796, 16.072], [-1.29, 3.371, 16.691], [-6.901, 4.734, 16.847], [0.769, 5.506, 16.736], [-4.771, 6.878, 16.865], [-10.34, 8.202, 16.768], [-8.222, 10.335, 16.769], [-6.301, 10.463, 17.678], [-2.814, 6.967, 17.647], [-1.45, 1.457, 17.616], [-4.927, 4.899, 17.674], [-8.43, 8.414, 17.718], [0.617, 3.56, 17.642], [-2.131, 4.187, 18.572], [-5.589, 7.668, 18.702], [3.44, 2.829, 18.614], [-0.03, 6.288, 18.596], [-7.686, 5.572, 18.695], [1.341, 0.724, 18.622], [-1.956, 6.104, 19.398], [-5.453, 9.612, 19.446], [-0.593, 0.585, 19.385], [-4.046, 4.034, 19.397], [-7.534, 7.514, 19.435], [1.507, 2.658, 19.382], [-0.429, 2.511, 20.174], [-3.886, 5.958, 20.209], [-7.389, 9.459, 20.212], [1.657, 4.593, 20.177], [-1.801, 8.04, 20.208], [-9.474, 7.373, 20.215], [-1.131, 5.29, 21.217], [-4.603, 8.765, 21.251], [4.445, 3.89, 21.201], [-3.216, 3.205, 21.214], [-6.698, 6.684, 21.258], [2.356, 1.808, 21.21], [-1.288, 3.355, 21.988], [-4.759, 6.825, 22.006], [-8.232, 10.306, 21.993], [0.8, 5.448, 21.989], [-6.84, 4.74, 22.003], [-10.326, 8.22, 21.994], [0.654, 3.503, 22.723], [-2.825, 6.981, 22.772], [-6.298, 10.458, 22.788], [-1.43, 1.41, 22.729], [-4.911, 4.896, 22.783], [-8.396, 8.378, 22.794], [-2.152, 4.221, 23.794], [-5.608, 7.685, 23.816], [3.455, 2.788, 23.785], [-0.065, 6.309, 23.797], [-7.699, 5.595, 23.812], [1.363, 0.696, 23.788], [-2.006, 6.156, 24.587], [-5.458, 9.62, 24.617], [-0.59, 0.559, 24.554], [-4.067, 4.054, 24.608], [-7.536, 7.52, 24.596], [1.513, 2.641, 24.528], [-0.439, 2.521, 25.238], [-3.933, 5.985, 25.389], [-7.379, 9.431, 25.412], [1.627, 4.59, 25.245], [-1.825, 8.089, 25.372], [-9.441, 7.358, 25.434]]}, "structure_relaxed_in_r2scan": {"lattice_angstrom": [[4.174, 4.174, 0.0], [-12.523, 8.349, 0.0], [-3.795, 3.754, 41.002]], "species": ["Pd", "Pd", "Pd", "Pd", "Pd", "Pd", "B", "B", "B", "B", "B", "B", "Pd", "Pd", "Pd", "Pd", "Pd", "Pd", "Pd", "Pd", "Pd", "Pd", "Pd", "Pd", "In", "In", "In", "In", "Pd", "In", "Pd", "P", "P", "P", "P", "P", "In", "In", "In", "In", "In", "P", "P", "P", "P", "P", "In", "In", "In", "In", "In", "P", "P", "P", "P", "P", "In", "In", "In", "In", "In", "P", "P", "P", "P", "P", "In", "In", "In", "In", "In", "P", "P", "P", "P", "P", "In", "In", "In", "In", "In", "P", "P", "P", "P", "P", "In", "In", "In", "In", "In", "P", "P", "P", "P", "P", "In", "In", "In", "In", "In", "P", "P", "P", "P", "P", "In", "Pd", "In", "In", "In", "In", "Pd", "Pd", "Pd", "Pd", "Pd", "Pd", "Pd", "Pd", "Pd", "Pd", "Pd", "Pd", "B", "B", "B", "B", "B", "B", "Pd", "Pd", "Pd", "Pd", "Pd", "Pd", "Pd", "Pd", "Pd", "Pd", "Pd", "Pd", "B", "B", "B", "B", "B", "B", "Pd", "Pd", "Pd", "Pd", "Pd", "Pd", "Pd", "Pd", "Pd", "Pd", "Pd", "Pd", "B", "B", "B", "B", "B", "B", "Pd", "Pd", "Pd", "Pd", "Pd", "Pd", "Pd", "Pd", "Pd", "Pd", "Pd", "Pd", "B", "B", "B", "B", "B", "B", "Pd", "Pd", "Pd", "Pd", "Pd", "Pd"], "cartesian_positions_angstrom": [[-4.229, 8.414, -14.725], [-0.748, 4.954, -14.65], [-6.367, 6.368, -14.671], [-2.851, 2.894, -14.632], [-9.906, 9.912, -14.623], [-7.83, 12.024, -14.599], [-10.011, 7.963, -13.897], [-7.979, 10.042, -13.868], [1.191, 5.129, -13.734], [-6.554, 4.483, -13.698], [-4.475, 6.526, -13.755], [-0.944, 3.04, -13.726], [-6.0, 10.162, -13.296], [-2.576, 6.718, -12.995], [0.995, 3.198, -13.033], [-8.086, 8.11, -13.165], [-4.747, 4.752, -12.734], [-1.136, 1.182, -12.785], [-7.647, 5.5, -12.277], [0.132, 6.189, -12.278], [-5.377, 7.59, -12.26], [-1.894, 4.033, -12.203], [-10.718, 8.621, -12.086], [-8.566, 10.808, -12.042], [-6.021, 10.248, -10.644], [-1.842, 6.297, -10.439], [1.677, 2.424, -10.528], [-2.266, 2.125, -10.326], [-8.271, 8.086, -10.356], [-6.089, 6.078, -10.244], [-0.105, 0.338, -10.067], [-10.42, 8.324, -9.156], [-6.172, 8.316, -8.921], [-2.102, 4.237, -8.858], [-2.063, 8.234, -8.77], [1.992, 4.228, -8.785], [0.065, -0.028, -7.381], [-4.157, 8.364, -7.333], [-8.353, 8.357, -7.497], [-0.098, 4.184, -7.31], [-4.144, 4.184, -7.347], [0.006, 2.062, -5.903], [-8.356, 6.31, -5.926], [-8.346, 10.405, -5.94], [0.006, 6.276, -5.869], [-4.179, 6.269, -5.881], [-6.262, 10.436, -4.428], [-2.087, 6.262, -4.428], [-6.262, 6.262, -4.428], [2.087, 2.087, -4.428], [-2.087, 2.087, -4.428], [-10.436, 8.349, -2.952], [-6.262, 4.174, -2.952], [-6.262, 8.349, -2.952], [2.087, 4.174, -2.952], [-2.087, 4.174, -2.952], [-4.174, 8.349, -1.476], [0.0, 4.174, -1.476], [-4.174, 4.174, -1.476], [-8.349, 8.349, -1.476], [0.0, 0.0, -1.476], [-8.349, 6.262, 0.0], [0.0, 6.262, 0.0], [-4.174, 6.262, 0.0], [-8.349, 10.436, 0.0], [0.0, 2.087, 0.0], [-2.087, 6.262, 1.476], [2.087, 2.087, 1.476], [-2.087, 2.087, 1.476], [-6.262, 6.262, 1.476], [-6.262, 10.436, 1.476], [-6.262, 4.174, 2.952], [2.087, 4.174, 2.952], [-2.087, 4.174, 2.952], [-6.262, 8.349, 2.952], [-10.436, 8.349, 2.952], [0.0, 4.174, 4.428], [-8.349, 8.349, 4.428], [0.0, 0.0, 4.428], [-4.174, 4.174, 4.428], [-4.174, 8.349, 4.428], [-0.007, 6.262, 5.9], [-8.34, 10.433, 5.898], [0.005, 2.09, 5.908], [-4.179, 6.261, 5.908], [-8.349, 6.262, 5.904], [2.102, 2.086, 7.379], [-6.267, 6.268, 7.392], [-6.259, 10.426, 7.387], [-2.096, 2.094, 7.375], [-2.088, 6.261, 7.384], [-2.108, 8.347, 8.86], [-2.099, 4.177, 8.862], [-6.253, 8.348, 8.879], [-10.429, 8.343, 8.848], [2.113, 4.183, 8.839], [-4.166, 8.36, 10.379], [-4.201, 4.241, 10.323], [0.018, 4.087, 10.291], [-8.356, 8.338, 10.34], [-12.502, 8.373, 10.343], [-0.004, 6.209, 11.743], [-8.286, 6.275, 11.861], [-4.221, 6.297, 11.943], [0.062, 2.085, 11.86], [-8.413, 10.446, 11.789], [-2.102, 1.978, 13.282], [-3.893, 4.116, 13.124], [-6.29, 10.356, 13.19], [-6.298, 6.462, 13.569], [-1.934, 6.063, 13.401], [2.144, 2.401, 13.448], [-7.294, 9.202, 15.288], [-3.933, 5.945, 15.199], [-0.279, 2.431, 15.193], [-1.71, 8.127, 15.17], [-9.32, 7.315, 15.27], [1.813, 4.417, 15.254], [-3.128, 3.134, 15.763], [-4.592, 8.722, 15.968], [-6.707, 6.663, 16.16], [4.505, 3.803, 15.876], [-1.154, 5.3, 15.957], [2.366, 1.745, 16.034], [-1.291, 3.375, 16.7], [-6.884, 4.708, 16.797], [0.766, 5.486, 16.711], [-4.762, 6.858, 16.841], [-10.364, 8.191, 16.784], [-8.228, 10.311, 16.75], [-6.319, 10.451, 17.65], [-2.837, 6.979, 17.634], [-1.471, 1.471, 17.613], [-4.924, 4.9, 17.664], [-8.461, 8.428, 17.723], [0.589, 3.583, 17.661], [-2.164, 4.221, 18.558], [-5.624, 7.69, 18.649], [3.391, 2.874, 18.543], [-0.067, 6.326, 18.54], [-7.728, 5.597, 18.63], [1.309, 0.742, 18.602], [-1.966, 6.124, 19.404], [-5.468, 9.615, 19.442], [-0.607, 0.597, 19.399], [-4.054, 4.041, 19.416], [-7.54, 7.513, 19.442], [1.5, 2.664, 19.394], [-0.429, 2.513, 20.186], [-3.889, 5.966, 20.225], [-7.4, 9.464, 20.212], [1.65, 4.598, 20.19], [-1.819, 8.061, 20.196], [-9.476, 7.365, 20.216], [-1.117, 5.284, 21.187], [-4.597, 8.751, 21.21], [4.443, 3.876, 21.183], [-3.221, 3.196, 21.204], [-6.702, 6.681, 21.239], [2.362, 1.791, 21.184], [-1.291, 3.362, 21.989], [-4.764, 6.833, 22.009], [-8.237, 10.303, 21.998], [0.798, 5.452, 22.002], [-6.845, 4.744, 22.0], [-10.33, 8.216, 21.993], [0.647, 3.508, 22.751], [-2.834, 7.001, 22.796], [-6.312, 10.472, 22.815], [-1.432, 1.422, 22.744], [-4.926, 4.907, 22.795], [-8.417, 8.392, 22.825], [-2.152, 4.227, 23.778], [-5.623, 7.707, 23.798], [3.434, 2.804, 23.781], [-0.057, 6.302, 23.803], [-7.712, 5.607, 23.799], [1.362, 0.698, 23.791], [-1.995, 6.16, 24.583], [-5.456, 9.625, 24.622], [-0.593, 0.567, 24.547], [-4.074, 4.059, 24.588], [-7.533, 7.52, 24.603], [1.505, 2.639, 24.541], [-0.434, 2.506, 25.286], [-3.913, 5.975, 25.402], [-7.368, 9.423, 25.431], [1.64, 4.578, 25.282], [-1.816, 8.082, 25.41], [-9.404, 7.325, 25.514]]}}, {"contact_face": "(100)", "contact_strains_percent": [-4.2, -6.2], "area_angstrom2": 87.1, "formula": "B30In51P45Pd75", "electron_barrier_eV": 0.43, "hole_barrier_eV": 0.9, "interface_energy_J_per_m2": 0.49, "k_mesh": [6, 2, 1], "largest_force_eV_per_angstrom": 0.075, "relaxation_settled": true, "thickest_mixed_layer_angstrom": 0.5, "contact_atoms": 105, "contact_atoms_over_3.6_angstrom_from_the_semiconductors": 79, "structure_from_the_learned_potential": {"lattice_angstrom": [[4.174, 4.174, 0.0], [-12.523, 8.349, 0.0], [4.23, -4.218, 43.989]], "species": ["Pd", "Pd", "Pd", "Pd", "Pd", "Pd", "Pd", "Pd", "Pd", "Pd", "Pd", "Pd", "B", "B", "B", "B", "B", "B", "Pd", "Pd", "Pd", "Pd", "Pd", "Pd", "Pd", "Pd", "Pd", "Pd", "Pd", "Pd", "In", "In", "In", "In", "In", "In", "Pd", "P", "P", "P", "P", "P", "In", "In", "In", "In", "In", "P", "P", "P", "P", "P", "In", "In", "In", "In", "In", "P", "P", "P", "P", "P", "In", "In", "In", "In", "In", "P", "P", "P", "P", "P", "In", "In", "In", "In", "In", "P", "P", "P", "P", "P", "In", "In", "In", "In", "In", "P", "P", "P", "P", "P", "In", "In", "In", "In", "In", "P", "P", "P", "P", "P", "In", "In", "In", "In", "In", "P", "P", "P", "P", "P", "In", "In", "In", "In", "In", "P", "P", "P", "P", "P", "Pd", "In", "In", "Pd", "In", "In", "In", "Pd", "Pd", "Pd", "Pd", "Pd", "Pd", "Pd", "Pd", "Pd", "Pd", "Pd", "Pd", "B", "B", "B", "B", "B", "B", "Pd", "Pd", "Pd", "Pd", "Pd", "Pd", "Pd", "Pd", "Pd", "Pd", "Pd", "Pd", "B", "B", "B", "B", "B", "B", "Pd", "Pd", "Pd", "Pd", "Pd", "Pd", "Pd", "Pd", "Pd", "Pd", "Pd", "Pd", "B", "B", "B", "B", "B", "B", "Pd", "Pd", "Pd", "Pd", "Pd", "Pd", "Pd", "Pd", "Pd", "Pd", "Pd", "Pd", "B", "B", "B", "B", "B", "B"], "cartesian_positions_angstrom": [[-9.27, 9.339, -18.391], [-0.247, 4.496, -18.314], [-2.321, 2.387, -18.288], [-3.698, 7.955, -18.241], [-7.164, 11.418, -18.266], [-5.794, 5.854, -18.219], [-6.448, 8.612, -18.243], [0.478, 1.7, -18.259], [2.548, 3.768, -18.247], [-8.555, 6.548, -18.185], [-3.026, 5.189, -18.201], [-0.949, 7.281, -18.172], [-8.761, 10.802, -16.984], [-10.737, 8.855, -16.984], [0.321, 6.004, -16.953], [-1.754, 3.92, -16.951], [-5.18, 7.329, -16.861], [-7.269, 5.257, -16.838], [-12.45, 8.364, -15.91], [-4.845, 9.065, -15.781], [-3.412, 3.495, -15.803], [-7.561, 9.637, -15.798], [-1.31, 5.553, -15.758], [-0.539, 2.772, -15.777], [1.5, 4.814, -15.763], [-9.628, 7.622, -15.749], [-6.854, 6.935, -15.69], [-10.344, 10.426, -15.7], [-4.051, 6.247, -15.538], [-2.046, 8.282, -15.472], [-7.154, 11.375, -13.777], [-1.071, 1.042, -13.71], [0.004, 4.332, -13.543], [-8.157, 8.161, -13.521], [-3.99, 8.272, -13.414], [-4.374, 4.332, -13.417], [-2.138, 6.217, -13.225], [-0.004, 6.372, -11.893], [-8.314, 6.178, -11.872], [-8.253, 10.182, -11.827], [-0.069, 2.348, -11.806], [-4.237, 6.299, -11.759], [-10.424, 10.428, -10.437], [-2.079, 6.264, -10.322], [-6.197, 10.356, -10.323], [-2.13, 2.157, -10.305], [-6.324, 6.249, -10.279], [-10.427, 8.341, -8.933], [2.091, 4.167, -8.93], [-2.09, 8.333, -8.83], [-2.103, 4.208, -8.819], [-6.25, 8.323, -8.801], [0.006, 0.002, -7.426], [-4.165, 8.339, -7.343], [-8.373, 8.362, -7.383], [0.018, 4.163, -7.394], [-4.184, 4.178, -7.352], [0.004, 2.073, -5.925], [-8.353, 6.274, -5.906], [-8.352, 10.454, -5.922], [0.006, 6.245, -5.91], [-4.174, 6.255, -5.883], [-6.262, 10.436, -4.428], [-2.087, 6.262, -4.428], [-6.262, 6.262, -4.428], [2.087, 2.087, -4.428], [-2.087, 2.087, -4.428], [-10.436, 8.349, -2.952], [-6.262, 4.174, -2.952], [-6.262, 8.349, -2.952], [2.087, 4.174, -2.952], [-2.087, 4.174, -2.952], [-4.174, 8.349, -1.476], [0.0, 4.174, -1.476], [-4.174, 4.174, -1.476], [-8.349, 8.349, -1.476], [0.0, 0.0, -1.476], [-8.349, 6.262, 0.0], [0.0, 6.262, 0.0], [-4.174, 6.262, 0.0], [-8.349, 10.436, 0.0], [0.0, 2.087, 0.0], [-2.087, 6.262, 1.476], [2.087, 2.087, 1.476], [-2.087, 2.087, 1.476], [-6.262, 6.262, 1.476], [-6.262, 10.436, 1.476], [-6.262, 4.174, 2.952], [2.087, 4.174, 2.952], [-2.087, 4.174, 2.952], [-6.262, 8.349, 2.952], [-10.436, 8.349, 2.952], [0.0, 4.174, 4.428], [-8.349, 8.349, 4.428], [0.0, 0.0, 4.428], [-4.174, 4.174, 4.428], [-4.174, 8.349, 4.428], [0.03, 6.255, 5.905], [-8.36, 10.437, 5.916], [0.015, 2.086, 5.919], [-4.176, 6.261, 5.898], [-8.379, 6.267, 5.906], [2.091, 2.082, 7.412], [-6.28, 6.294, 7.348], [-6.284, 10.446, 7.403], [-2.066, 2.064, 7.394], [-2.073, 6.254, 7.34], [-2.108, 8.356, 8.778], [-2.07, 4.174, 8.837], [-6.283, 8.349, 8.869], [-10.469, 8.351, 8.909], [2.128, 4.163, 8.913], [-4.206, 4.282, 10.225], [0.006, 4.214, 10.298], [-4.156, 8.35, 10.29], [-8.376, 8.325, 10.36], [-8.346, 12.478, 10.449], [-0.049, 6.396, 11.726], [-4.194, 6.279, 11.787], [-8.31, 6.21, 11.824], [-8.244, 10.361, 11.927], [0.078, 2.119, 11.973], [-0.144, 4.285, 13.083], [-6.134, 9.799, 13.337], [-2.12, 6.219, 13.309], [3.726, 4.433, 13.346], [-2.289, 2.494, 13.36], [-6.24, 6.332, 13.357], [-10.33, 10.446, 13.482], [-0.089, 6.39, 15.417], [-2.182, 4.32, 15.425], [-5.69, 7.886, 15.461], [-8.43, 8.522, 15.505], [-4.945, 5.02, 15.488], [-7.769, 5.749, 15.519], [-11.277, 9.159, 15.621], [0.649, 3.582, 15.622], [-1.452, 1.493, 15.69], [-2.839, 7.115, 15.68], [-9.147, 11.326, 15.726], [-6.293, 10.576, 15.809], [-4.579, 6.675, 16.712], [-6.58, 4.675, 16.736], [0.981, 5.294, 16.758], [-1.035, 3.231, 16.755], [-10.001, 8.144, 16.807], [-8.007, 10.081, 16.83], [-3.252, 5.407, 17.995], [-1.148, 7.514, 18.015], [-6.714, 8.864, 18.089], [-8.778, 6.818, 18.09], [0.228, 1.95, 18.091], [2.28, 4.053, 18.134], [-3.946, 8.206, 18.071], [-2.561, 2.643, 18.09], [-7.407, 11.684, 18.159], [-0.485, 4.72, 18.142], [-5.992, 6.099, 18.166], [-9.485, 9.589, 18.23], [-3.788, 3.882, 19.324], [-7.249, 7.338, 19.396], [1.754, 2.497, 19.392], [-1.735, 5.984, 19.315], [-5.158, 9.427, 19.357], [-0.302, 0.39, 19.368], [-5.022, 5.108, 20.625], [-8.502, 8.586, 20.66], [0.516, 3.739, 20.634], [-2.955, 7.214, 20.582], [-6.423, 10.684, 20.622], [-1.57, 1.658, 20.612], [-7.814, 5.805, 20.687], [-11.31, 9.303, 20.699], [-2.262, 4.44, 20.65], [-5.715, 7.903, 20.687], [-9.218, 11.394, 20.697], [-0.178, 6.517, 20.635], [-6.566, 4.553, 21.917], [-10.072, 8.057, 21.928], [-1.023, 3.194, 21.921], [-4.463, 6.648, 21.919], [-7.973, 10.16, 21.925], [1.064, 5.286, 21.913], [-1.138, 7.487, 23.152], [-8.823, 6.811, 23.155], [0.227, 1.946, 23.185], [-3.226, 5.404, 23.166], [-6.722, 8.908, 23.148], [2.318, 4.033, 23.177], [-6.039, 6.127, 23.181], [-9.521, 9.611, 23.218], [-0.455, 4.722, 23.231], [-3.925, 8.188, 23.229], [-7.432, 11.693, 23.239], [-2.535, 2.619, 23.234], [-3.768, 3.841, 24.474], [-7.294, 7.384, 24.447], [1.761, 2.508, 24.492], [-1.696, 5.974, 24.497], [-5.194, 9.447, 24.464], [-0.336, 0.414, 24.497]]}, "structure_relaxed_in_r2scan": {"lattice_angstrom": [[4.174, 4.174, 0.0], [-12.523, 8.349, 0.0], [4.232, -4.2, 43.952]], "species": ["Pd", "Pd", "Pd", "Pd", "Pd", "Pd", "Pd", "Pd", "Pd", "Pd", "Pd", "Pd", "B", "B", "B", "B", "B", "B", "Pd", "Pd", "Pd", "Pd", "Pd", "Pd", "Pd", "Pd", "Pd", "Pd", "Pd", "Pd", "In", "In", "In", "In", "In", "In", "Pd", "P", "P", "P", "P", "P", "In", "In", "In", "In", "In", "P", "P", "P", "P", "P", "In", "In", "In", "In", "In", "P", "P", "P", "P", "P", "In", "In", "In", "In", "In", "P", "P", "P", "P", "P", "In", "In", "In", "In", "In", "P", "P", "P", "P", "P", "In", "In", "In", "In", "In", "P", "P", "P", "P", "P", "In", "In", "In", "In", "In", "P", "P", "P", "P", "P", "In", "In", "In", "In", "In", "P", "P", "P", "P", "P", "In", "In", "In", "In", "In", "P", "P", "P", "P", "P", "Pd", "In", "In", "Pd", "In", "In", "In", "Pd", "Pd", "Pd", "Pd", "Pd", "Pd", "Pd", "Pd", "Pd", "Pd", "Pd", "Pd", "B", "B", "B", "B", "B", "B", "Pd", "Pd", "Pd", "Pd", "Pd", "Pd", "Pd", "Pd", "Pd", "Pd", "Pd", "Pd", "B", "B", "B", "B", "B", "B", "Pd", "Pd", "Pd", "Pd", "Pd", "Pd", "Pd", "Pd", "Pd", "Pd", "Pd", "Pd", "B", "B", "B", "B", "B", "B", "Pd", "Pd", "Pd", "Pd", "Pd", "Pd", "Pd", "Pd", "Pd", "Pd", "Pd", "Pd", "B", "B", "B", "B", "B", "B"], "cartesian_positions_angstrom": [[-9.268, 9.326, -18.38], [-0.232, 4.493, -18.308], [-2.301, 2.377, -18.26], [-3.689, 7.951, -18.247], [-7.153, 11.404, -18.284], [-5.787, 5.845, -18.216], [-6.443, 8.595, -18.252], [0.466, 1.689, -18.248], [2.563, 3.754, -18.267], [-8.558, 6.54, -18.184], [-3.021, 5.18, -18.207], [-0.947, 7.271, -18.163], [-8.727, 10.811, -17.015], [-10.765, 8.821, -17.009], [0.332, 6.002, -16.949], [-1.751, 3.933, -16.947], [-5.156, 7.317, -16.874], [-7.284, 5.265, -16.854], [-12.456, 8.356, -15.898], [-4.867, 9.074, -15.811], [-3.426, 3.525, -15.828], [-7.563, 9.649, -15.799], [-1.31, 5.557, -15.777], [-0.553, 2.779, -15.758], [1.498, 4.806, -15.758], [-9.608, 7.64, -15.779], [-6.845, 6.939, -15.71], [-10.368, 10.438, -15.809], [-4.044, 6.285, -15.52], [-2.06, 8.284, -15.502], [-7.089, 11.386, -13.77], [-1.074, 1.02, -13.694], [-0.032, 4.33, -13.524], [-8.138, 8.166, -13.506], [-3.983, 8.292, -13.425], [-4.418, 4.319, -13.415], [-2.187, 6.167, -13.266], [0.003, 6.368, -11.881], [-8.307, 6.179, -11.854], [-8.262, 10.204, -11.835], [-0.084, 2.34, -11.791], [-4.247, 6.304, -11.762], [-10.426, 10.429, -10.442], [-2.087, 6.251, -10.334], [-6.206, 10.355, -10.324], [-2.134, 2.155, -10.286], [-6.32, 6.251, -10.265], [-10.43, 8.344, -8.926], [2.091, 4.162, -8.916], [-2.09, 8.325, -8.831], [-2.104, 4.209, -8.805], [-6.252, 8.327, -8.792], [0.007, -0.001, -7.428], [-4.163, 8.335, -7.345], [-8.377, 8.365, -7.384], [0.023, 4.162, -7.393], [-4.19, 4.177, -7.353], [0.003, 2.074, -5.918], [-8.353, 6.272, -5.904], [-8.352, 10.453, -5.913], [0.005, 6.248, -5.903], [-4.176, 6.254, -5.878], [-6.262, 10.436, -4.428], [-2.087, 6.262, -4.428], [-6.262, 6.262, -4.428], [2.087, 2.087, -4.428], [-2.087, 2.087, -4.428], [-10.436, 8.349, -2.952], [-6.262, 4.174, -2.952], [-6.262, 8.349, -2.952], [2.087, 4.174, -2.952], [-2.087, 4.174, -2.952], [-4.174, 8.349, -1.476], [0.0, 4.174, -1.476], [-4.174, 4.174, -1.476], [-8.349, 8.349, -1.476], [0.0, 0.0, -1.476], [-8.349, 6.262, 0.0], [0.0, 6.262, 0.0], [-4.174, 6.262, 0.0], [-8.349, 10.436, 0.0], [0.0, 2.087, 0.0], [-2.087, 6.262, 1.476], [2.087, 2.087, 1.476], [-2.087, 2.087, 1.476], [-6.262, 6.262, 1.476], [-6.262, 10.436, 1.476], [-6.262, 4.174, 2.952], [2.087, 4.174, 2.952], [-2.087, 4.174, 2.952], [-6.262, 8.349, 2.952], [-10.436, 8.349, 2.952], [0.0, 4.174, 4.428], [-8.349, 8.349, 4.428], [0.0, 0.0, 4.428], [-4.174, 4.174, 4.428], [-4.174, 8.349, 4.428], [0.034, 6.257, 5.901], [-8.36, 10.435, 5.911], [0.015, 2.085, 5.912], [-4.173, 6.26, 5.894], [-8.376, 6.266, 5.898], [2.09, 2.071, 7.413], [-6.278, 6.288, 7.349], [-6.281, 10.429, 7.401], [-2.06, 2.06, 7.399], [-2.066, 6.248, 7.343], [-2.102, 8.351, 8.774], [-2.064, 4.171, 8.836], [-6.278, 8.338, 8.864], [-10.465, 8.335, 8.895], [2.132, 4.156, 8.904], [-4.199, 4.281, 10.226], [0.015, 4.226, 10.309], [-4.148, 8.343, 10.296], [-8.377, 8.289, 10.355], [-8.336, 12.44, 10.451], [-0.042, 6.4, 11.729], [-4.17, 6.271, 11.785], [-8.294, 6.196, 11.832], [-8.239, 10.316, 11.908], [0.116, 2.086, 11.937], [-0.092, 4.244, 13.083], [-6.127, 9.77, 13.341], [-2.1, 6.199, 13.315], [3.634, 4.491, 13.378], [-2.287, 2.535, 13.382], [-6.205, 6.243, 13.381], [-10.311, 10.46, 13.477], [-0.088, 6.376, 15.414], [-2.182, 4.338, 15.488], [-5.706, 7.876, 15.478], [-8.433, 8.538, 15.61], [-4.948, 5.005, 15.566], [-7.76, 5.745, 15.547], [-11.286, 9.131, 15.604], [0.664, 3.568, 15.661], [-1.461, 1.491, 15.717], [-2.839, 7.112, 15.693], [-9.141, 11.328, 15.736], [-6.274, 10.56, 15.829], [-4.581, 6.688, 16.735], [-6.594, 4.649, 16.768], [0.975, 5.298, 16.767], [-1.043, 3.212, 16.778], [-10.045, 8.128, 16.834], [-7.996, 10.12, 16.867], [-3.266, 5.431, 18.028], [-1.153, 7.512, 18.028], [-6.727, 8.897, 18.131], [-8.78, 6.818, 18.09], [0.225, 1.95, 18.092], [2.268, 4.07, 18.152], [-3.974, 8.218, 18.076], [-2.585, 2.651, 18.096], [-7.428, 11.701, 18.179], [-0.502, 4.724, 18.133], [-6.015, 6.11, 18.169], [-9.511, 9.606, 18.215], [-3.794, 3.899, 19.335], [-7.254, 7.345, 19.405], [1.752, 2.503, 19.4], [-1.735, 5.989, 19.332], [-5.159, 9.451, 19.38], [-0.318, 0.415, 19.388], [-5.022, 5.124, 20.615], [-8.509, 8.603, 20.632], [0.512, 3.752, 20.622], [-2.962, 7.233, 20.563], [-6.427, 10.703, 20.612], [-1.573, 1.674, 20.605], [-7.813, 5.822, 20.701], [-11.321, 9.324, 20.712], [-2.263, 4.448, 20.659], [-5.712, 7.912, 20.686], [-9.212, 11.396, 20.682], [-0.17, 6.521, 20.622], [-6.562, 4.554, 21.911], [-10.079, 8.07, 21.919], [-1.024, 3.201, 21.917], [-4.458, 6.66, 21.906], [-7.968, 10.161, 21.908], [1.068, 5.288, 21.903], [-1.135, 7.481, 23.111], [-8.833, 6.826, 23.141], [0.216, 1.958, 23.186], [-3.231, 5.414, 23.142], [-6.726, 8.912, 23.113], [2.328, 4.029, 23.127], [-6.041, 6.132, 23.168], [-9.524, 9.618, 23.194], [-0.448, 4.718, 23.223], [-3.925, 8.194, 23.217], [-7.432, 11.688, 23.236], [-2.541, 2.622, 23.221], [-3.78, 3.857, 24.439], [-7.296, 7.395, 24.422], [1.778, 2.516, 24.464], [-1.683, 5.97, 24.459], [-5.202, 9.461, 24.425], [-0.34, 0.409, 24.465]]}}], "notes_on_the_results": {"notes": ["in 1 of its 4 cells the two crystals have mixed, so the interface isn't abrupt: the barrier there is that of the mixed layer found, and not of the contact's own crystal and face, and the interface energy includes the heat of that reaction, as far as this thin cell and short search let it go", "the search could add or remove atoms at the chemical potentials given, as if from a reservoir, and the interface energy includes what that gained; had the two crystals been their only source, with pure elements left over, the same cells would give 0.91 J/m², or less if those elements reacted in turn"]}, "run_times": ["structure search with the learned potential PET-MAD, 5 runs (122 to 201 atoms): 659 to 1,793 s each on 16 vCPUs (AMD EPYC).", "r²SCAN relaxation in our DFT code, 4 runs (169 to 201 atoms): 186 to 413 s each on 16 vCPUs (AMD EPYC, Intel Xeon).", "r²SCAN single point in our DFT code (169 atoms): 440 s on 60 vCPUs (AMD EPYC).", "r²SCAN single point in our DFT code, 3 runs (173 to 201 atoms): 175 to 202 s each on 60 vCPUs (AMD EPYC)."]}